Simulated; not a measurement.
{"formula": "BiMnAlO5", "space_group": "Pbam", "property": "orbital make-up of the electronic states", "method": {"name": "r²SCAN+U (U = 1.7 eV on Mn), with Löwdin's projections of the states", "program": "our DFT code", "known_error": "In our tests on eleven compounds of Cr to Ni, VASP's U, which acts on other orbitals than our DFT code's, gave the d states 1 to 9 points more of the valence edge, in one made the lowest empty state another band's, and moved the d states' centre up by up to 0.4 eV and the anion's p down by up to 0.6 in the five where those were compared, while another choice of orbitals often changes a share by 10 to 60% of itself."}, "notes": ["Our DFT code projects the states on free atoms' orbitals, made orthogonal by Löwdin's method, and our own script averages over energy, so counts and shares are approximate.", "A shell's centre is the mean energy of the middle 80% of its filled states, over all its element's atoms, and its marks are the means around their 10% and 90% points. Its count includes its share of the bonds, so a formally empty shell has one too.", "What a shell has below the lowest energy that is counted, as in the 2s bands of N, O and F, is left out, so its count can be short.", "Energies are from the valence-band top, and states are counted down to −12 eV, or −17 for Bi 6s. A shell may have gaps between its marks, so its centre is a mean and needn't be a level. Weight in a distant band can pull a mark far out, and the centre too.", "The U lowers the filled states of the shell that it acts on and raises the empty ones, so these figures depend on its size.", "The shares of the highest filled and the lowest empty state are means over any states that are degenerate with them. Those within 0.3 eV can differ, since a flatter band nearby can outweigh that state.", "The rest of the states lies in shells that aren't named, such as most elements' outer s, or in no orbital, as between the atoms. Most metals' empty p shells aren't projected on, so their neighbours' counts and shares take in part of that weight.", "These states are calculated without spin–orbit coupling, which would split Bi 6p.", "The remaining notes are on the crystal's structure and ground state.", "In our tests on oxides, the gap in r²SCAN with a U missed measured ones by 0.5 eV on average, and was about as often too wide as too narrow.", "r²SCAN+U can choose the wrong magnetic order, or give one to a crystal that really has none."], "values": {"filled_shells": {"Bi 6s": {"electrons_per_atom": 1.8, "centre_eV": -8.29, "lower_mark_eV": -10.4, "upper_mark_eV": -0.8}, "Bi 6p": {"electrons_per_atom": 1.2, "centre_eV": -4.53, "lower_mark_eV": -6.5, "upper_mark_eV": -2.4}, "Mn 3d": {"electrons_per_atom": 4.8, "centre_eV": -4.89, "lower_mark_eV": -6.8, "upper_mark_eV": -2.4}, "Al 3p": {"electrons_per_atom": 0.6, "centre_eV": -4.66, "lower_mark_eV": -6.7, "upper_mark_eV": -2.5}, "O 2p": {"electrons_per_atom": 5.0, "centre_eV": -3.64, "lower_mark_eV": -6.4, "upper_mark_eV": -1.4}}, "shares_within_0.3_eV_of_the_valence_band_top_percent": {"O 2p": 69, "Bi 6s": 19, "Mn 3d": 9, "Bi 6p": 1, "the rest": 2}, "shares_within_0.3_eV_of_the_conduction_band_bottom_percent": {"Mn 3d": 54, "O 2p": 35, "Bi 6p": 1, "Al 3p": 1, "the rest": 8}, "shares_of_the_highest_filled_state_percent": {"O 2p": 64, "Bi 6s": 20, "Mn 3d": 14, "Bi 6p": 1, "the rest": 1}, "shares_of_the_lowest_empty_state_percent": {"Mn 3d": 56, "O 2p": 32, "Al 3p": 2, "Bi 6p": 1, "the rest": 9}}, "structure": {"cell": {"a": 7.405, "b": 8.473, "c": 5.67}, "sites": [["Bi", "4g", 0.1413, 0.3341, 0], ["Mn", "4e", 0, 0, 0.2583], ["Al", "4h", 0.1103, 0.6418, 0.5], ["O", "4f", 0, 0.5, 0.2891], ["O", "4g", 0.1551, 0.0523, 0], ["O", "4h", 0.1583, 0.0703, 0.5], ["O", "8i", 0.1034, 0.7938, 0.2604]], "relaxed_in": "r²SCAN+U (U = 1.7 eV on Mn)", "starting_structure": "a calculated one from the Materials Project"}, "ground_state": {"method": "r²SCAN+U", "program": "our DFT code", "energy_above_hull_meV_per_atom": 15, "magnetic_order": "antiferromagnetic"}, "run_times": {"this_property": ["Our DFT code, r²SCAN+U single point with density of states (64 atoms, 36 k-points, 280-point k-mesh for the density of states, spin-polarised): 4.3 min on 16 vCPUs (AMD EPYC)."]}}